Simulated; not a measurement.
{"formula": "Sr2Mg3Cu2", "space_group": "C2/m", "property": "surface energy and work function", "of": {"face": "(2 0 -1)", "termination": "half a plane of Sr, with Mg at 1.98 Å beneath it as cut"}, "method": {"name": "r²SCAN on a slab", "program": "dft", "known_error": "In our r²SCAN tests, work functions were 0.2 eV too low on average and up to 0.7 (37 faces of 16 crystals), and five elements' mean surface energies within 21% of measurement; compounds' are untested."}, "notes": ["The surface stress is rough: in our test on one face of a metal, it went from 0.8 to 1.9 N/m with the mesh and the thickness.", "The cut leaves half of one plane on each side, and a face that ends in a whole plane can have very different values.", "The cut breaks 24.5 Sr–Mg (3.54 to 3.66 Å), 12.3 Sr–Cu (3.17 to 3.45 Å) and 6.1 Sr–Sr (3.97 Å) bonds per nm², for the two new faces together.", "The slab is bare and stoichiometric. A learned potential (PET-OMat) chose its cut and starting positions, from which r²SCAN relaxed it. A reconstruction may have been missed, and no other thickness was tried."], "values": {"surface_energy_J_per_m2": 0.7, "work_function_eV": 2.45, "tensile_surface_stress_averaged_over_directions_N_per_m": 0.8, "outer_atoms_move_out_from_slab_middle_A": {"Sr": {"least": -0.25, "greatest": -0.12}}}, "structure": {"cell": {"a": 11.353, "b": 4.404, "c": 8.01, "beta": 117.18}, "sites": [["Sr", "4i", 0.3623, 0, 0.2227], ["Mg", "2a", 0, 0, 0], ["Mg", "4i", 0.1468, 0, 0.4318], ["Cu", "4i", 0.364, 0, 0.7937]], "relaxed_in": "r²SCAN", "starting_structure": "a calculated one from the Alexandria database", "slab": {"atoms": 42, "thickness_A": 16.4, "surface_cell": {"a": 4.4, "b": 14.81, "gamma": 90.0}}}, "ground_state": {"method": "r²SCAN", "program": "dft", "energy_above_hull_meV_per_atom": 45, "magnetic_order": "none"}, "notes_on_the_results": {"notes": ["Another cut of this face gives 0.69 J/m², as the mean of its two sides."]}, "run_times": {"this_property": ["The learned potential PET-OMat, first guess at the structure, which DFT may not use (7 atoms): 9 s on 4 vCPUs (AMD EPYC).", "The learned potential PET-OMat, screening and relaxations of candidate slabs, 3 runs (at most 112 atoms): from 26 s (1 face) to 1.8 min (14 faces) on 16 vCPUs, summing to 2.8 min.", "r²SCAN relaxation in a fixed cell, 5 runs (cell with vacuum): from 38 s (14 atoms, 81 k-points, 3 steps) to 2.1 min (28 atoms, 36 k-points, 4 steps) on 16 vCPUs, summing to 6.1 min.", "r²SCAN single point, 10 runs: from 22 s (7 atoms, 1,092 k-points) to 3.0 min (42 atoms, 52 k-points, cell with vacuum) on 16 vCPUs, summing to 13 min.", "Together these used 5.9 vCPU-hours.", "These runs were for 5 cuts of its faces together."]}}